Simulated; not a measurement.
{"material": "LaGa₂ on InAlP₂(110)", "family": "metallic compounds on III–V and II–VI semiconductors", "design": {"semiconductor": "InAlP2", "face": "(110)", "contact": "LaGa2"}, "name": "LaGa₂ on InAlP₂(110)", "semiconductor": "InAlP2", "semiconductor_face": "(110)", "contact": "LaGa2", "contact_structure": "relaxed from COD 8101139", "contact_space_group": "P6/mmm", "spin": "none, so any magnetic order is left out", "terminating_element": null, "segregated_element": null, "method": "Periodic cells of alternating semiconductor and contact, each with two interfaces and its own orientation of the contact, which takes the strain. The learned potential PET-MAD chose each cell's endings and arrangement. Our DFT code then relaxed all but the semiconductor's middle in r²SCAN (with that build's own PAW datasets, at 480 eV). That build's own runs of the bulk crystals set its energies and levels against tables of the crystals' lattices, energies of formation and HSE06 band edges. Those tables and the comparison with measurements were made beforehand, with older builds of our DFT code. A barrier joins r²SCAN's Fermi level to the bulk's HSE06 band edges through the electrostatic potential in that middle, with spin–orbit coupling in the valence edge. It and the interface energy are means of the cell's two interfaces. The interface energy is against the bulk semiconductor and the strained contact, whose strain energy is the learned potential's, at the chemical potentials given, which are in the middle of any range that is left free, and against the pure element for any added atoms. That with no reservoir has each cell at the potentials that favour it least, of those that the two crystals allow with the difference between the two mixed elements held as given. A relaxation has settled once its forces are under 0.12 eV/Å and the next step promises under 0.03 eV, or once they are under 0.35 eV/Å and two steps have gained under 0.03 eV.", "check_against_measurements": {"summary": "This method failed its comparison with measurements on such contacts. Against 47 published barriers of cleanly laid contacts on III–V crystals, nearly all pure metals and two on an antimony-covered face, it was 0.30 eV off (root mean square), and 0.19 eV too low on average. The difference between two contacts on one crystal was 0.22 eV off, which is worse than the 0.17 eV of predicting none, though the difference between two semiconductors under one metal did beat that. These compounds, the ordered alloys and interface energies are unchecked. So these values are this method's, and aren't known to be a real contact's.", "properties": {}}, "notes": ["every interface is clean and at 0 K; the search lets the outer 3 to 4 Å of each crystal mix, which for a reactive metal can take up most or all of the contact, as that may be only 11 Å thick", "the search is short and can miss the lowest arrangement, and the barriers have no image lowering or band bending", "the k-mesh is shifted to leave out the zone's centre, so states at a band's very edge aren't sampled; a negative barrier means that the Fermi level lies in the band, and its size is rough", "VASP supplied the band edges' small steps from the k-mesh to the true extrema, and the spin–orbit shift", "the two mixed elements' chemical potentials differ as the energies of formation of InP and AlP do, or as nearly as the contact allows", "InAlP₂ is an ordered crystal, which stands for the alloy with equal parts"], "caution": "Some of these results are doubtful; see the notes after them.", "electron_barrier_eV": 0.98, "hole_barrier_eV": 1.26, "hse06_band_gap_eV": 2.23, "interface_energy_J_per_m2": 0.25, "interface_energy_with_no_reservoir_J_per_m2": 0.83, "values_are": "means over the cells", "cells_without_a_result": 0, "barrier_standard_error_eV": 0.16, "barrier_standard_error_is": "from the difference between a cell's two interfaces", "chemical_potentials_against_the_elements_eV": {"In": -0.36, "Al": -1.1, "P": -0.36, "La": -1.23, "Ga": -0.62}, "cells": [{"contact_face": "(10-11)", "contact_strains_percent": [-2.4, -6.6], "area_angstrom2": 91.3, "formula": "Al24Ga34In26La20P56", "electron_barrier_eV": 1.18, "hole_barrier_eV": 1.05, "interface_energy_J_per_m2": 0.08, "rough_electron_barriers_at_the_semiconductors_upper_and_lower_faces_from_the_field_in_its_middle_eV": [1.09, 1.26], "k_mesh": [4, 2, 1], "largest_force_eV_per_angstrom": 0.069, "relaxation_settled": true, "thickest_mixed_layer_angstrom": 2.4, "contact_atoms": 54, "contact_atoms_over_3.6_angstrom_from_the_semiconductors": 33, "structure_from_the_learned_potential": {"lattice_angstrom": [[8.024, 0.0, 0.0], [0.0, 11.384, 0.0], [-2.036, -2.65, 40.595]], "species": ["Ga", "Ga", "Ga", "Ga", "Ga", "Ga", "Ga", "Ga", "La", "La", "P", "La", "La", "In", "In", "Ga", "P", "P", "Ga", "P", "P", "P", "P", "P", "Al", "Al", "P", "Al", "Al", "In", "In", "In", "In", "P", "P", "P", "P", "Al", "P", "Al", "P", "Al", "P", "Al", "P", "In", "In", "In", "In", "P", "P", "P", "P", "Al", "P", "Al", "P", "Al", "P", "Al", "P", "In", "In", "In", "In", "P", "P", "P", "P", "Al", "P", "Al", "P", "Al", "P", "Al", "P", "In", "In", "In", "In", "P", "P", "P", "P", "Al", "P", "Al", "P", "Al", "P", "Al", "P", "P", "P", "P", "P", "In", "In", "In", "In", "Al", "Al", "P", "P", "Al", "Al", "P", "P", "P", "P", "In", "In", "P", "P", "In", "In", "P", "P", "La", "La", "P", "La", "La", "Ga", "Ga", "Ga", "Ga", "Ga", "Ga", "Ga", "Ga", "La", "La", "La", "La", "Ga", "Ga", "Ga", "Ga", "Ga", "Ga", "Ga", "Ga", "La", "La", "La", "La", "Ga", "Ga", "Ga", "Ga", "Ga", "Ga", "Ga", "Ga", "La", "La", "La", "La"], "cartesian_positions_angstrom": [[5.997, 0.552, -16.582], [2.047, 0.482, -16.478], [4.018, 6.092, -16.46], [0.046, 6.102, -16.367], [5.512, 2.291, -14.784], [3.786, 7.864, -14.764], [0.317, 8.008, -14.744], [2.53, 2.251, -14.682], [7.967, 11.209, -14.311], [4.088, 10.908, -14.312], [6.044, 8.469, -14.115], [2.046, 5.296, -14.046], [6.048, 5.483, -13.939], [1.974, 8.484, -12.243], [6.026, 2.488, -12.15], [2.074, 2.654, -12.14], [0.078, 4.148, -12.055], [4.005, 4.199, -12.008], [6.013, 8.803, -11.751], [7.99, 10.043, -11.704], [4.008, 9.974, -11.635], [6.036, 6.932, -10.243], [2.004, 6.884, -10.208], [2.016, 1.375, -10.101], [0.013, 5.563, -10.133], [4.02, 5.597, -10.104], [6.02, 1.244, -9.948], [0.049, 11.407, -9.853], [3.97, 11.399, -9.834], [2.009, 8.449, -8.116], [6.03, 8.469, -8.102], [2.008, 2.88, -8.043], [6.017, 2.88, -8.015], [8.021, 4.425, -8.029], [4.018, 4.429, -8.02], [0.024, 10.028, -7.948], [4.004, 10.018, -7.935], [0.0, 0.0, -6.018], [6.018, 6.986, -6.018], [0.0, 5.692, -6.018], [6.018, 1.294, -6.018], [4.012, 0.0, -6.018], [2.006, 6.986, -6.018], [4.012, 5.692, -6.018], [2.006, 1.294, -6.018], [6.018, 8.538, -4.012], [6.018, 2.846, -4.012], [2.006, 8.538, -4.012], [2.006, 2.846, -4.012], [0.0, 10.09, -4.012], [0.0, 4.398, -4.012], [4.012, 10.09, -4.012], [4.012, 4.398, -4.012], [0.0, 0.0, -2.006], [6.018, 6.986, -2.006], [0.0, 5.692, -2.006], [6.018, 1.294, -2.006], [4.012, 0.0, -2.006], [2.006, 6.986, -2.006], [4.012, 5.692, -2.006], [2.006, 1.294, -2.006], [6.018, 8.538, -0.0], [6.018, 2.846, -0.0], [2.006, 8.538, -0.0], [2.006, 2.846, -0.0], [0.0, 10.09, 0.0], [0.0, 4.398, 0.0], [4.012, 10.09, 0.0], [4.012, 4.398, 0.0], [0.0, 0.0, 2.006], [6.018, 6.986, 2.006], [0.0, 5.692, 2.006], [6.018, 1.294, 2.006], [4.012, 0.0, 2.006], [2.006, 6.986, 2.006], [4.012, 5.692, 2.006], [2.006, 1.294, 2.006], [6.018, 8.538, 4.012], [6.018, 2.846, 4.012], [2.006, 8.538, 4.012], [2.006, 2.846, 4.012], [0.0, 10.09, 4.012], [0.0, 4.398, 4.012], [4.012, 10.09, 4.012], [4.012, 4.398, 4.012], [0.0, 0.0, 6.018], [6.018, 6.986, 6.018], [0.0, 5.692, 6.018], [6.018, 1.294, 6.018], [4.012, 0.0, 6.018], [2.006, 6.986, 6.018], [4.012, 5.692, 6.018], [2.006, 1.294, 6.018], [-0.004, 4.296, 7.928], [4.008, 4.311, 7.95], [4.008, 10.159, 8.058], [-0.004, 10.148, 8.062], [6.007, 8.605, 7.978], [2.007, 8.604, 7.979], [6.008, 2.752, 8.113], [2.005, 2.752, 8.112], [-0.008, 5.648, 9.832], [4.004, 5.632, 9.888], [6.01, 6.931, 9.885], [1.998, 6.931, 9.886], [-0.009, 11.367, 10.145], [4.002, 11.363, 10.147], [6.009, 1.287, 10.251], [1.997, 1.289, 10.252], [-0.009, 4.537, 11.833], [4.004, 4.459, 11.873], [6.026, 8.397, 11.884], [1.979, 8.398, 11.884], [4.003, 9.973, 12.075], [-0.009, 10.047, 12.135], [6.044, 2.976, 12.219], [1.96, 2.977, 12.221], [5.999, 7.25, 14.23], [1.996, 7.251, 14.23], [5.928, 10.614, 14.424], [2.061, 10.616, 14.427], [4.001, 1.478, 14.614], [-0.009, 4.884, 14.627], [4.0, 4.792, 14.669], [1.784, 2.281, 15.016], [6.217, 2.28, 15.016], [3.999, 7.945, 15.368], [8.01, 7.946, 15.384], [8.012, 9.882, 16.815], [3.996, 9.795, 16.902], [6.021, 3.974, 16.95], [1.977, 3.977, 16.956], [-0.007, 1.477, 17.553], [4.005, 1.492, 17.557], [6.016, 7.146, 17.618], [1.99, 7.144, 17.618], [1.988, 10.292, 18.122], [6.008, 10.284, 18.116], [4.002, 4.585, 18.142], [8.007, 4.599, 18.162], [1.996, 0.657, 19.891], [5.996, 0.634, 19.889], [4.007, 6.321, 19.9], [8.007, 6.333, 19.906], [6.015, 3.764, 20.53], [2.0, 3.758, 20.526], [-0.009, 9.468, 20.456], [4.003, 9.467, 20.476], [4.014, 1.214, 21.134], [7.99, 1.205, 21.097], [6.001, 6.911, 21.117], [2.001, 6.886, 21.091], [4.023, 2.994, 22.905], [7.997, 2.932, 22.886], [6.012, 8.685, 22.864], [1.979, 8.608, 22.822], [-0.007, 6.081, 23.366], [4.03, 6.076, 23.475], [1.971, 0.387, 23.352], [6.006, 0.416, 23.492]]}, "structure_relaxed_in_r2scan": {"lattice_angstrom": [[8.024, 0.0, 0.0], [0.0, 11.384, 0.0], [-2.025, -2.543, 40.595]], "species": ["Ga", "Ga", "Ga", "Ga", "Ga", "Ga", "Ga", "Ga", "La", "La", "P", "La", "La", "In", "In", "Ga", "P", "P", "Ga", "P", "P", "P", "P", "P", "Al", "Al", "P", "Al", "Al", "In", "In", "In", "In", "P", "P", "P", "P", "Al", "P", "Al", "P", "Al", "P", "Al", "P", "In", "In", "In", "In", "P", "P", "P", "P", "Al", "P", "Al", "P", "Al", "P", "Al", "P", "In", "In", "In", "In", "P", "P", "P", "P", "Al", "P", "Al", "P", "Al", "P", "Al", "P", "In", "In", "In", "In", "P", "P", "P", "P", "Al", "P", "Al", "P", "Al", "P", "Al", "P", "P", "P", "P", "P", "In", "In", "In", "In", "Al", "Al", "P", "P", "Al", "Al", "P", "P", "P", "P", "In", "In", "P", "P", "In", "In", "P", "P", "La", "La", "P", "La", "La", "Ga", "Ga", "Ga", "Ga", "Ga", "Ga", "Ga", "Ga", "La", "La", "La", "La", "Ga", "Ga", "Ga", "Ga", "Ga", "Ga", "Ga", "Ga", "La", "La", "La", "La", "Ga", "Ga", "Ga", "Ga", "Ga", "Ga", "Ga", "Ga", "La", "La", "La", "La"], "cartesian_positions_angstrom": [[6.004, 0.596, -16.621], [2.042, 0.519, -16.526], [4.028, 6.184, -16.615], [0.043, 6.134, -16.443], [5.478, 2.312, -14.789], [3.814, 7.775, -14.74], [0.332, 7.93, -14.693], [2.549, 2.225, -14.707], [7.958, 11.189, -14.308], [4.083, 10.844, -14.299], [6.064, 8.467, -14.147], [2.045, 5.255, -14.053], [6.038, 5.496, -13.909], [1.909, 8.392, -12.281], [6.003, 2.472, -12.147], [2.078, 2.618, -12.122], [0.076, 4.117, -12.05], [3.989, 4.182, -11.998], [5.984, 8.792, -11.761], [7.973, 10.019, -11.699], [3.948, 9.922, -11.633], [6.034, 6.926, -10.239], [1.988, 6.88, -10.176], [2.01, 1.372, -10.083], [0.01, 5.548, -10.132], [4.007, 5.602, -10.104], [6.007, 1.24, -9.95], [0.035, 11.406, -9.866], [3.964, 11.384, -9.86], [2.006, 8.455, -8.118], [6.025, 8.464, -8.111], [2.002, 2.885, -8.036], [6.009, 2.874, -8.017], [8.008, 4.419, -8.027], [4.015, 4.429, -8.023], [0.016, 10.03, -7.955], [4.003, 10.021, -7.943], [0.0, 0.0, -6.018], [6.018, 6.986, -6.018], [0.0, 5.692, -6.018], [6.018, 1.294, -6.018], [4.012, 0.0, -6.018], [2.006, 6.986, -6.018], [4.012, 5.692, -6.018], [2.006, 1.294, -6.018], [6.018, 8.538, -4.012], [6.018, 2.846, -4.012], [2.006, 8.538, -4.012], [2.006, 2.846, -4.012], [0.0, 10.09, -4.012], [0.0, 4.398, -4.012], [4.012, 10.09, -4.012], [4.012, 4.398, -4.012], [0.0, 0.0, -2.006], [6.018, 6.986, -2.006], [0.0, 5.692, -2.006], [6.018, 1.294, -2.006], [4.012, 0.0, -2.006], [2.006, 6.986, -2.006], [4.012, 5.692, -2.006], [2.006, 1.294, -2.006], [6.018, 8.538, 0.0], [6.018, 2.846, 0.0], [2.006, 8.538, 0.0], [2.006, 2.846, 0.0], [0.0, 10.09, 0.0], [0.0, 4.398, 0.0], [4.012, 10.09, 0.0], [4.012, 4.398, 0.0], [0.0, 0.0, 2.006], [6.018, 6.986, 2.006], [0.0, 5.692, 2.006], [6.018, 1.294, 2.006], [4.012, 0.0, 2.006], [2.006, 6.986, 2.006], [4.012, 5.692, 2.006], [2.006, 1.294, 2.006], [6.018, 8.538, 4.012], [6.018, 2.846, 4.012], [2.006, 8.538, 4.012], [2.006, 2.846, 4.012], [0.0, 10.09, 4.012], [0.0, 4.398, 4.012], [4.012, 10.09, 4.012], [4.012, 4.398, 4.012], [0.0, 0.0, 6.018], [6.018, 6.986, 6.018], [0.0, 5.692, 6.018], [6.018, 1.294, 6.018], [4.012, 0.0, 6.018], [2.006, 6.986, 6.018], [4.012, 5.692, 6.018], [2.006, 1.294, 6.018], [-0.0, 4.291, 7.926], [4.012, 4.305, 7.945], [4.011, 10.16, 8.07], [-0.0, 10.146, 8.066], [6.011, 8.604, 7.982], [2.012, 8.604, 7.982], [6.013, 2.751, 8.118], [2.01, 2.751, 8.117], [-0.001, 5.634, 9.836], [4.011, 5.623, 9.882], [6.018, 6.92, 9.881], [2.003, 6.92, 9.88], [-0.001, 11.359, 10.156], [4.011, 11.362, 10.17], [6.022, 1.294, 10.255], [2.001, 1.294, 10.254], [0.0, 4.531, 11.843], [4.011, 4.458, 11.872], [6.036, 8.372, 11.882], [1.984, 8.37, 11.883], [4.009, 9.947, 12.092], [-0.001, 10.03, 12.145], [6.051, 2.967, 12.255], [1.972, 2.966, 12.254], [6.008, 7.283, 14.268], [2.012, 7.274, 14.264], [5.944, 10.644, 14.412], [2.071, 10.646, 14.415], [4.01, 1.502, 14.559], [-0.003, 4.954, 14.629], [4.011, 4.861, 14.649], [1.779, 2.324, 15.047], [6.244, 2.318, 15.044], [4.006, 8.02, 15.351], [8.027, 8.017, 15.388], [8.023, 9.914, 16.847], [4.008, 9.773, 16.997], [6.025, 3.99, 16.984], [1.995, 3.988, 16.998], [-0.003, 1.595, 17.615], [4.006, 1.58, 17.445], [6.024, 7.252, 17.584], [1.996, 7.25, 17.595], [1.986, 10.416, 18.078], [6.032, 10.417, 18.074], [4.015, 4.774, 18.043], [8.016, 4.76, 18.069], [2.017, 0.647, 19.942], [5.998, 0.62, 19.946], [4.02, 6.304, 19.98], [8.013, 6.297, 19.993], [6.021, 3.868, 20.497], [2.004, 3.859, 20.492], [0.004, 9.562, 20.483], [3.996, 9.564, 20.485], [4.029, 1.416, 21.012], [8.0, 1.422, 20.966], [6.007, 7.139, 21.009], [2.011, 7.113, 20.978], [4.046, 3.031, 22.883], [7.998, 2.998, 22.87], [6.023, 8.702, 22.911], [1.99, 8.63, 22.888], [-0.001, 6.139, 23.333], [4.031, 6.151, 23.507], [1.971, 0.471, 23.277], [6.031, 0.477, 23.45]]}}, {"contact_face": "(10-10)", "contact_strains_percent": [3.9, -5.0], "area_angstrom2": 114.2, "formula": "Al30Ga37In29La24P65", "electron_barrier_eV": 0.9, "hole_barrier_eV": 1.34, "interface_energy_J_per_m2": 0.33, "rough_electron_barriers_at_the_semiconductors_upper_and_lower_faces_from_the_field_in_its_middle_eV": [1.38, 0.41], "k_mesh": [4, 2, 1], "largest_force_eV_per_angstrom": 0.075, "relaxation_settled": true, "thickest_mixed_layer_angstrom": 2.9, "contact_atoms": 61, "contact_atoms_over_3.6_angstrom_from_the_semiconductors": 33, "structure_from_the_learned_potential": {"lattice_angstrom": [[-8.024, 5.692, 0.0], [-4.012, -11.384, 0.0], [-3.048, 3.474, 37.653]], "species": ["Ga", "Ga", "Ga", "Ga", "Ga", "Ga", "Ga", "Ga", "Ga", "Ga", "Ga", "Ga", "P", "Ga", "La", "La", "La", "La", "P", "La", "P", "P", "In", "In", "La", "P", "P", "P", "P", "P", "Al", "Al", "Al", "Al", "Al", "P", "In", "In", "In", "In", "In", "P", "P", "P", "P", "Al", "P", "Al", "P", "Al", "P", "Al", "P", "Al", "P", "In", "In", "In", "In", "In", "P", "P", "P", "P", "P", "Al", "P", "Al", "P", "Al", "P", "Al", "P", "Al", "P", "In", "In", "In", "In", "In", "P", "P", "P", "P", "P", "Al", "P", "Al", "P", "Al", "P", "Al", "P", "Al", "P", "In", "In", "In", "In", "In", "P", "P", "P", "P", "P", "Al", "P", "Al", "P", "Al", "P", "Al", "P", "Al", "P", "P", "P", "P", "P", "P", "In", "In", "In", "In", "In", "Al", "Al", "Al", "Al", "P", "P", "Al", "P", "P", "P", "P", "P", "In", "In", "P", "P", "P", "P", "La", "La", "La", "La", "La", "La", "Ga", "Ga", "Ga", "Ga", "Ga", "Ga", "Ga", "Ga", "Ga", "Ga", "Ga", "Ga", "La", "La", "La", "La", "La", "La", "Ga", "Ga", "Ga", "Ga", "Ga", "Ga", "Ga", "Ga", "Ga", "Ga", "Ga", "Ga", "La", "La", "La", "La", "La", "La"], "cartesian_positions_angstrom": [[-4.794, 0.396, -15.592], [-8.608, -1.784, -15.534], [-6.759, 4.071, -15.488], [-2.638, -3.605, -15.524], [-4.641, -9.39, -15.397], [-6.606, -5.419, -15.37], [-8.669, -6.56, -14.37], [-3.773, -1.604, -14.36], [-2.839, 1.29, -14.164], [-6.6, -1.004, -14.278], [-8.506, 2.779, -14.277], [-10.533, -2.833, -14.269], [-4.509, -6.93, -14.344], [-4.697, -4.38, -13.952], [-9.761, 0.188, -13.107], [-5.785, 1.862, -12.963], [-11.67, -5.464, -12.941], [-7.94, -3.82, -12.838], [-2.921, -0.449, -12.402], [-6.224, -7.619, -12.247], [-9.029, -6.798, -12.046], [-7.196, -1.127, -11.975], [-2.988, -8.1, -11.628], [-8.92, 3.4, -11.607], [-4.559, -2.608, -11.406], [-6.129, -4.735, -10.283], [-1.937, -4.357, -10.209], [-1.787, 1.531, -10.155], [-10.162, -4.389, -10.09], [-5.898, 1.498, -10.057], [-3.815, 0.345, -10.057], [-3.921, -5.895, -10.125], [-7.775, 0.083, -10.018], [-8.257, -5.792, -9.982], [-8.128, 5.554, -9.825], [-4.038, -1.321, -8.236], [-6.074, -2.992, -8.142], [-2.047, -2.893, -8.039], [-10.035, -2.846, -8.026], [-5.944, -8.506, -8.018], [-5.985, 2.86, -7.981], [-8.002, -1.312, -8.071], [-8.007, -7.004, -7.978], [-3.956, -6.928, -7.992], [-8.05, 4.307, -7.877], [-8.024, -5.692, -6.018], [-6.018, 1.294, -6.018], [-8.024, 0.0, -6.018], [-10.03, -4.398, -6.018], [-4.012, -5.692, -6.018], [-2.006, 1.294, -6.018], [-4.012, 0.0, -6.018], [-6.018, -4.398, -6.018], [-12.035, -5.692, -6.018], [-2.006, -4.398, -6.018], [-6.018, 2.846, -4.012], [-10.03, -2.846, -4.012], [-6.018, -8.538, -4.012], [-6.018, -2.846, -4.012], [-2.006, -2.846, -4.012], [-8.024, -6.986, -4.012], [-8.024, -1.294, -4.012], [-4.012, -6.986, -4.012], [-4.012, -1.294, -4.012], [-8.024, 4.398, -4.012], [-8.024, -5.692, -2.006], [-6.018, 1.294, -2.006], [-8.024, 0.0, -2.006], [-10.03, -4.398, -2.006], [-4.012, -5.692, -2.006], [-2.006, 1.294, -2.006], [-4.012, 0.0, -2.006], [-6.018, -4.398, -2.006], [-12.035, -5.692, -2.006], [-2.006, -4.398, -2.006], [-6.018, 2.846, -0.0], [-10.03, -2.846, -0.0], [-6.018, -8.538, -0.0], [-6.018, -2.846, -0.0], [-2.006, -2.846, -0.0], [-8.024, -6.986, 0.0], [-8.024, -1.294, 0.0], [-4.012, -6.986, 0.0], [-4.012, -1.294, 0.0], [-8.024, 4.398, 0.0], [-8.024, -5.692, 2.006], [-6.018, 1.294, 2.006], [-8.024, 0.0, 2.006], [-10.03, -4.398, 2.006], [-4.012, -5.692, 2.006], [-2.006, 1.294, 2.006], [-4.012, 0.0, 2.006], [-6.018, -4.398, 2.006], [-12.035, -5.692, 2.006], [-2.006, -4.398, 2.006], [-6.018, 2.846, 4.012], [-10.03, -2.846, 4.012], [-6.018, -8.538, 4.012], [-6.018, -2.846, 4.012], [-2.006, -2.846, 4.012], [-8.024, -6.986, 4.012], [-8.024, -1.294, 4.012], [-4.012, -6.986, 4.012], [-4.012, -1.294, 4.012], [-8.024, 4.398, 4.012], [-8.024, -5.692, 6.018], [-6.018, 1.294, 6.018], [-8.024, 0.0, 6.018], [-10.03, -4.398, 6.018], [-4.012, -5.692, 6.018], [-2.006, 1.294, 6.018], [-4.012, 0.0, 6.018], [-6.018, -4.398, 6.018], [-12.035, -5.692, 6.018], [-2.006, -4.398, 6.018], [-4.029, -7.049, 7.907], [-8.041, -1.376, 7.909], [-4.05, -1.327, 8.021], [-8.034, 4.417, 8.049], [-7.956, -6.951, 8.094], [-5.978, 2.944, 7.968], [-6.037, -2.891, 8.049], [-2.007, -2.885, 8.123], [-6.023, -8.617, 8.105], [-10.07, -2.921, 8.123], [-7.927, 0.159, 9.67], [-4.029, -5.66, 9.829], [-4.343, 0.052, 9.93], [-7.859, -5.619, 10.116], [-1.956, -4.469, 10.101], [-6.064, 1.608, 10.068], [-8.006, 5.481, 10.184], [-5.944, -4.274, 10.132], [-2.146, 0.97, 10.127], [-9.982, -4.483, 10.285], [-4.103, -7.583, 11.16], [-7.468, -1.126, 11.561], [-9.764, -2.304, 11.9], [-5.972, -8.957, 12.174], [-7.907, 3.944, 12.22], [-7.552, -6.521, 12.418], [-5.43, -0.417, 12.366], [-3.599, -3.926, 12.706], [-8.854, 1.071, 12.959], [-5.27, 2.533, 12.945], [-6.423, -3.322, 12.983], [-2.696, -1.123, 13.212], [-10.629, -5.035, 13.42], [-4.505, -6.551, 13.71], [-7.798, -5.762, 14.682], [-7.726, 3.571, 14.646], [-5.549, -9.877, 14.663], [-9.63, -2.25, 14.629], [-5.519, -0.512, 14.755], [-3.785, -3.694, 14.97], [-3.789, 1.039, 15.759], [-7.815, -0.941, 15.723], [-9.752, -6.788, 15.877], [-3.665, -8.696, 15.919], [-1.748, -2.785, 15.945], [-5.761, -4.871, 16.017], [-8.679, -3.96, 17.153], [-6.67, -7.769, 17.193], [-0.674, -0.118, 17.155], [-6.698, 1.73, 17.035], [-4.689, -2.036, 17.306], [-2.61, -5.868, 17.16], [-7.697, -1.107, 18.31], [-5.673, -5.003, 18.464], [-3.652, -8.724, 18.433], [-9.686, -6.834, 18.39], [-3.678, 0.804, 18.335], [-1.636, -3.027, 18.402], [-9.669, -2.066, 19.689], [-7.754, -5.776, 19.696], [-5.691, -9.676, 19.662], [-7.709, 3.65, 19.592], [-5.756, 0.02, 19.583], [-3.612, -4.044, 19.637], [-10.697, -4.909, 20.918], [-4.698, 2.72, 20.891], [-2.71, -1.109, 20.892], [-8.671, 0.776, 20.898], [-6.588, -2.911, 20.773], [-4.71, -6.817, 20.901]]}, "structure_relaxed_in_r2scan": {"lattice_angstrom": [[-8.024, 5.692, 0.0], [-4.012, -11.384, 0.0], [-3.058, 3.473, 37.657]], "species": ["Ga", "Ga", "Ga", "Ga", "Ga", "Ga", "Ga", "Ga", "Ga", "Ga", "Ga", "Ga", "P", "Ga", "La", "La", "La", "La", "P", "La", "P", "P", "In", "In", "La", "P", "P", "P", "P", "P", "Al", "Al", "Al", "Al", "Al", "P", "In", "In", "In", "In", "In", "P", "P", "P", "P", "Al", "P", "Al", "P", "Al", "P", "Al", "P", "Al", "P", "In", "In", "In", "In", "In", "P", "P", "P", "P", "P", "Al", "P", "Al", "P", "Al", "P", "Al", "P", "Al", "P", "In", "In", "In", "In", "In", "P", "P", "P", "P", "P", "Al", "P", "Al", "P", "Al", "P", "Al", "P", "Al", "P", "In", "In", "In", "In", "In", "P", "P", "P", "P", "P", "Al", "P", "Al", "P", "Al", "P", "Al", "P", "Al", "P", "P", "P", "P", "P", "P", "In", "In", "In", "In", "In", "Al", "Al", "Al", "Al", "P", "P", "Al", "P", "P", "P", "P", "P", "In", "In", "P", "P", "P", "P", "La", "La", "La", "La", "La", "La", "Ga", "Ga", "Ga", "Ga", "Ga", "Ga", "Ga", "Ga", "Ga", "Ga", "Ga", "Ga", "La", "La", "La", "La", "La", "La", "Ga", "Ga", "Ga", "Ga", "Ga", "Ga", "Ga", "Ga", "Ga", "Ga", "Ga", "Ga", "La", "La", "La", "La", "La", "La"], "cartesian_positions_angstrom": [[-4.777, 0.377, -15.628], [-8.627, -1.731, -15.542], [-6.717, 4.0, -15.482], [-2.593, -3.656, -15.509], [-4.604, -9.434, -15.427], [-6.644, -5.364, -15.408], [-8.702, -6.46, -14.361], [-3.748, -1.626, -14.391], [-2.817, 1.265, -14.173], [-6.61, -0.936, -14.341], [-8.481, 2.759, -14.232], [-10.504, -2.826, -14.264], [-4.557, -7.002, -14.378], [-4.672, -4.407, -14.012], [-9.729, 0.125, -13.118], [-5.748, 1.856, -12.961], [-11.587, -5.475, -12.952], [-7.872, -3.769, -12.85], [-2.923, -0.458, -12.432], [-6.196, -7.649, -12.205], [-8.973, -6.802, -12.03], [-7.084, -1.044, -12.0], [-3.024, -8.129, -11.627], [-8.905, 3.438, -11.571], [-4.554, -2.614, -11.452], [-6.096, -4.717, -10.261], [-1.922, -4.321, -10.236], [-1.856, 1.519, -10.148], [-10.161, -4.366, -10.105], [-5.922, 1.507, -10.043], [-3.865, 0.328, -10.042], [-3.87, -5.916, -10.116], [-7.781, 0.076, -10.021], [-8.247, -5.762, -9.984], [-8.139, 5.614, -9.813], [-4.043, -1.327, -8.219], [-6.077, -2.986, -8.138], [-2.04, -2.896, -8.047], [-10.043, -2.846, -8.034], [-5.973, -8.516, -8.021], [-5.987, 2.873, -7.979], [-8.012, -1.307, -8.071], [-8.017, -6.983, -7.985], [-3.976, -6.946, -7.988], [-8.052, 4.323, -7.889], [-8.024, -5.692, -6.018], [-6.018, 1.294, -6.018], [-8.024, 0.0, -6.018], [-10.03, -4.398, -6.018], [-4.012, -5.692, -6.018], [-2.006, 1.294, -6.018], [-4.012, 0.0, -6.018], [-6.018, -4.398, -6.018], [-12.035, -5.692, -6.018], [-2.006, -4.398, -6.018], [-6.018, 2.846, -4.012], [-10.03, -2.846, -4.012], [-6.018, -8.538, -4.012], [-6.018, -2.846, -4.012], [-2.006, -2.846, -4.012], [-8.024, -6.986, -4.012], [-8.024, -1.294, -4.012], [-4.012, -6.986, -4.012], [-4.012, -1.294, -4.012], [-8.024, 4.398, -4.012], [-8.024, -5.692, -2.006], [-6.018, 1.294, -2.006], [-8.024, 0.0, -2.006], [-10.03, -4.398, -2.006], [-4.012, -5.692, -2.006], [-2.006, 1.294, -2.006], [-4.012, 0.0, -2.006], [-6.018, -4.398, -2.006], [-12.035, -5.692, -2.006], [-2.006, -4.398, -2.006], [-6.018, 2.846, 0.0], [-10.03, -2.846, 0.0], [-6.018, -8.538, 0.0], [-6.018, -2.846, 0.0], [-2.006, -2.846, 0.0], [-8.024, -6.986, 0.0], [-8.024, -1.294, 0.0], [-4.012, -6.986, 0.0], [-4.012, -1.294, 0.0], [-8.024, 4.398, 0.0], [-8.024, -5.692, 2.006], [-6.018, 1.294, 2.006], [-8.024, 0.0, 2.006], [-10.03, -4.398, 2.006], [-4.012, -5.692, 2.006], [-2.006, 1.294, 2.006], [-4.012, 0.0, 2.006], [-6.018, -4.398, 2.006], [-12.035, -5.692, 2.006], [-2.006, -4.398, 2.006], [-6.018, 2.846, 4.012], [-10.03, -2.846, 4.012], [-6.018, -8.538, 4.012], [-6.018, -2.846, 4.012], [-2.006, -2.846, 4.012], [-8.024, -6.986, 4.012], [-8.024, -1.294, 4.012], [-4.012, -6.986, 4.012], [-4.012, -1.294, 4.012], [-8.024, 4.398, 4.012], [-8.024, -5.692, 6.018], [-6.018, 1.294, 6.018], [-8.024, 0.0, 6.018], [-10.03, -4.398, 6.018], [-4.012, -5.692, 6.018], [-2.006, 1.294, 6.018], [-4.012, 0.0, 6.018], [-6.018, -4.398, 6.018], [-12.035, -5.692, 6.018], [-2.006, -4.398, 6.018], [-4.024, -7.045, 7.915], [-8.047, -1.386, 7.881], [-4.051, -1.299, 8.034], [-8.027, 4.406, 8.033], [-7.974, -6.961, 8.105], [-5.988, 2.904, 8.01], [-6.027, -2.87, 8.038], [-2.018, -2.854, 8.092], [-6.023, -8.612, 8.11], [-10.068, -2.924, 8.126], [-7.986, 0.14, 9.653], [-4.022, -5.594, 9.818], [-4.336, 0.05, 9.989], [-7.865, -5.612, 10.128], [-1.969, -4.389, 10.075], [-6.101, 1.562, 10.106], [-7.991, 5.458, 10.172], [-5.955, -4.254, 10.114], [-2.113, 0.957, 10.101], [-10.002, -4.506, 10.271], [-4.183, -7.529, 11.124], [-7.737, -1.248, 11.487], [-9.898, -2.325, 11.868], [-5.976, -8.99, 12.163], [-7.824, 3.934, 12.243], [-7.515, -6.45, 12.466], [-5.176, -0.29, 12.409], [-3.51, -3.934, 12.768], [-8.714, 1.023, 12.91], [-5.199, 2.542, 13.003], [-6.367, -3.19, 12.904], [-2.578, -1.137, 13.218], [-10.625, -5.05, 13.418], [-4.557, -6.508, 13.684], [-7.797, -5.626, 14.697], [-7.699, 3.617, 14.709], [-5.521, -9.862, 14.681], [-9.654, -2.241, 14.64], [-5.454, -0.513, 14.756], [-3.828, -3.572, 15.001], [-3.736, 1.021, 15.831], [-7.787, -0.99, 15.75], [-9.702, -6.791, 15.908], [-3.682, -8.646, 15.939], [-1.628, -3.007, 15.96], [-5.737, -4.851, 16.043], [-8.704, -3.948, 17.195], [-6.66, -7.744, 17.214], [-0.662, -0.13, 17.184], [-6.67, 1.719, 17.079], [-4.675, -2.016, 17.392], [-2.64, -5.85, 17.177], [-7.693, -1.083, 18.315], [-5.645, -5.001, 18.475], [-3.65, -8.73, 18.45], [-9.679, -6.816, 18.398], [-3.637, 0.812, 18.376], [-1.627, -2.98, 18.419], [-9.688, -2.026, 19.687], [-7.742, -5.757, 19.681], [-5.668, -9.65, 19.671], [-7.643, 3.597, 19.595], [-5.712, -0.007, 19.611], [-3.613, -4.006, 19.638], [-10.652, -4.881, 20.931], [-4.701, 2.717, 20.915], [-2.711, -1.119, 20.887], [-8.666, 0.779, 20.878], [-6.594, -2.918, 20.777], [-4.694, -6.805, 20.906]]}}, {"contact_face": "(10-10)", "contact_strains_percent": [1.6, -2.9], "area_angstrom2": 114.2, "formula": "Al30Ga36In29La24P62", "electron_barrier_eV": 0.86, "hole_barrier_eV": 1.37, "interface_energy_J_per_m2": 0.35, "k_mesh": [4, 2, 1], "largest_force_eV_per_angstrom": 0.102, "relaxation_settled": true, "thickest_mixed_layer_angstrom": 0.0, "contact_atoms": 60, "contact_atoms_over_3.6_angstrom_from_the_semiconductors": 38, "structure_from_the_learned_potential": {"lattice_angstrom": [[-8.024, 5.692, 0.0], [-4.012, -11.384, 0.0], [-3.106, -1.314, 37.195]], "species": ["Ga", "Ga", "Ga", "Ga", "Ga", "Ga", "Ga", "Ga", "Ga", "Ga", "Ga", "Ga", "La", "La", "La", "La", "La", "La", "P", "P", "P", "In", "In", "P", "P", "P", "P", "P", "Al", "Al", "Al", "Al", "Al", "In", "In", "In", "In", "In", "P", "P", "P", "P", "P", "Al", "P", "Al", "P", "Al", "P", "Al", "P", "Al", "P", "In", "In", "In", "In", "In", "P", "P", "P", "P", "P", "Al", "P", "Al", "P", "Al", "P", "Al", "P", "Al", "P", "In", "In", "In", "In", "In", "P", "P", "P", "P", "P", "Al", "P", "Al", "P", "Al", "P", "Al", "P", "Al", "P", "In", "In", "In", "In", "In", "P", "P", "P", "P", "P", "Al", "P", "Al", "P", "Al", "P", "Al", "P", "Al", "P", "P", "P", "P", "P", "P", "In", "In", "In", "In", "In", "Al", "Al", "P", "Al", "Al", "Al", "P", "P", "P", "P", "P", "In", "In", "P", "P", "P", "La", "La", "La", "La", "La", "La", "Ga", "Ga", "Ga", "Ga", "Ga", "Ga", "Ga", "Ga", "Ga", "Ga", "Ga", "Ga", "La", "La", "La", "La", "La", "La", "Ga", "Ga", "Ga", "Ga", "Ga", "Ga", "Ga", "Ga", "Ga", "Ga", "Ga", "Ga", "La", "La", "La", "La", "La", "La"], "cartesian_positions_angstrom": [[-6.603, -2.635, -15.458], [-4.381, 3.014, -15.467], [-8.663, 1.242, -15.44], [-4.355, -6.388, -15.396], [-10.446, -4.458, -15.438], [-2.583, -0.688, -15.394], [-9.45, -6.453, -14.364], [-7.493, -0.616, -14.35], [-5.817, -4.704, -14.315], [-3.493, -8.326, -14.136], [-1.489, -2.5, -14.098], [-3.506, 1.177, -14.03], [-0.34, 0.278, -12.988], [-4.762, -1.578, -13.041], [-6.486, 2.146, -12.941], [-2.395, -5.328, -12.916], [-8.444, -3.722, -12.882], [-6.47, -7.481, -12.833], [-5.122, -4.343, -12.083], [-7.761, -1.058, -12.064], [-9.203, -6.791, -12.046], [-3.395, -8.082, -11.474], [-1.844, -2.068, -11.371], [-5.938, -9.809, -10.318], [-5.832, 1.28, -10.188], [-10.281, -4.312, -10.104], [-6.168, -4.687, -10.136], [-1.962, -4.373, -10.039], [-3.761, 0.008, -10.083], [-8.37, -5.768, -10.061], [-7.867, 0.09, -9.999], [-3.994, -5.8, -9.983], [-0.228, -0.078, -9.86], [-5.968, 2.749, -8.108], [-5.996, -2.876, -8.122], [-6.003, -8.544, -8.095], [-10.034, -2.831, -8.006], [-2.017, -2.84, -7.964], [-8.0, -1.311, -8.06], [-8.052, -6.978, -8.04], [-3.982, -1.274, -8.042], [-7.989, 4.322, -7.926], [-4.003, -6.984, -7.938], [-8.024, -5.692, -6.018], [-6.018, 1.294, -6.018], [-8.024, 0.0, -6.018], [-10.03, -4.398, -6.018], [-4.012, -5.692, -6.018], [-2.006, 1.294, -6.018], [-4.012, 0.0, -6.018], [-6.018, -4.398, -6.018], [-12.035, -5.692, -6.018], [-2.006, -4.398, -6.018], [-6.018, 2.846, -4.012], [-10.03, -2.846, -4.012], [-6.018, -8.538, -4.012], [-6.018, -2.846, -4.012], [-2.006, -2.846, -4.012], [-8.024, -6.986, -4.012], [-8.024, -1.294, -4.012], [-4.012, -6.986, -4.012], [-4.012, -1.294, -4.012], [-8.024, 4.398, -4.012], [-8.024, -5.692, -2.006], [-6.018, 1.294, -2.006], [-8.024, 0.0, -2.006], [-10.03, -4.398, -2.006], [-4.012, -5.692, -2.006], [-2.006, 1.294, -2.006], [-4.012, 0.0, -2.006], [-6.018, -4.398, -2.006], [-12.035, -5.692, -2.006], [-2.006, -4.398, -2.006], [-6.018, 2.846, -0.0], [-10.03, -2.846, -0.0], [-6.018, -8.538, -0.0], [-6.018, -2.846, -0.0], [-2.006, -2.846, -0.0], [-8.024, -6.986, 0.0], [-8.024, -1.294, 0.0], [-4.012, -6.986, 0.0], [-4.012, -1.294, 0.0], [-8.024, 4.398, 0.0], [-8.024, -5.692, 2.006], [-6.018, 1.294, 2.006], [-8.024, 0.0, 2.006], [-10.03, -4.398, 2.006], [-4.012, -5.692, 2.006], [-2.006, 1.294, 2.006], [-4.012, 0.0, 2.006], [-6.018, -4.398, 2.006], [-12.035, -5.692, 2.006], [-2.006, -4.398, 2.006], [-6.018, 2.846, 4.012], [-10.03, -2.846, 4.012], [-6.018, -8.538, 4.012], [-6.018, -2.846, 4.012], [-2.006, -2.846, 4.012], [-8.024, -6.986, 4.012], [-8.024, -1.294, 4.012], [-4.012, -6.986, 4.012], [-4.012, -1.294, 4.012], [-8.024, 4.398, 4.012], [-8.024, -5.692, 6.018], [-6.018, 1.294, 6.018], [-8.024, 0.0, 6.018], [-10.03, -4.398, 6.018], [-4.012, -5.692, 6.018], [-2.006, 1.294, 6.018], [-4.012, 0.0, 6.018], [-6.018, -4.398, 6.018], [-12.035, -5.692, 6.018], [-2.006, -4.398, 6.018], [-8.097, -1.466, 7.868], [-3.982, -1.372, 7.921], [-8.035, 4.413, 8.0], [-8.03, -6.946, 8.043], [-3.975, -6.947, 8.113], [-6.017, 2.908, 7.989], [-6.026, -2.873, 8.005], [-6.015, -8.488, 8.053], [-1.931, -2.908, 8.082], [-10.108, -3.02, 8.201], [-3.908, 0.053, 9.769], [-7.886, -0.25, 9.827], [-6.026, 1.284, 9.925], [-0.161, 0.035, 9.96], [-3.937, -5.495, 10.057], [-8.12, -5.792, 10.127], [-6.116, -4.378, 10.116], [-2.038, 1.458, 10.13], [-1.74, -4.419, 10.169], [-10.156, -4.44, 10.437], [-4.081, -1.368, 11.552], [-6.471, -2.11, 11.441], [-7.613, 2.207, 11.77], [-0.779, -1.15, 11.928], [-7.647, -7.504, 11.986], [-3.678, -6.267, 12.27], [-4.786, -8.871, 12.66], [-4.624, 1.062, 12.903], [-2.689, -3.234, 12.982], [-10.218, -6.392, 13.027], [-8.934, -1.129, 13.149], [-6.416, -5.035, 13.12], [-1.662, -0.371, 14.159], [-6.06, -2.227, 14.227], [-9.513, -3.849, 14.362], [-7.595, -7.68, 14.393], [-7.749, 1.616, 14.344], [-3.812, -6.013, 14.591], [-2.335, 1.792, 15.367], [-6.401, -0.117, 15.442], [-8.376, 3.715, 15.496], [-4.582, -3.854, 15.538], [-8.469, -5.725, 15.649], [-10.459, -2.009, 15.708], [-11.582, -4.89, 16.754], [-9.602, 0.844, 16.801], [-5.599, 2.682, 16.726], [-5.629, -6.824, 16.902], [-7.605, -2.978, 16.922], [-3.578, -1.114, 16.683], [-2.735, 1.649, 17.95], [-4.743, -3.98, 18.042], [-8.72, 3.603, 17.992], [-8.705, -5.903, 18.092], [-10.777, -2.105, 18.125], [-6.678, -0.186, 17.973], [-1.477, -0.09, 19.232], [-3.469, -5.728, 19.288], [-7.497, 1.793, 19.229], [-7.553, -7.744, 19.292], [-9.522, -3.891, 19.3], [-5.454, -1.947, 19.279], [-6.612, 4.582, 20.448], [-8.594, -1.055, 20.501], [-4.573, 0.799, 20.561], [-4.634, -8.667, 20.514], [-6.624, -4.837, 20.58], [-2.597, -2.966, 20.537]]}, "structure_relaxed_in_r2scan": {"lattice_angstrom": [[-8.024, 5.692, 0.0], [-4.012, -11.384, 0.0], [-3.104, -1.348, 37.217]], "species": ["Ga", "Ga", "Ga", "Ga", "Ga", "Ga", "Ga", "Ga", "Ga", "Ga", "Ga", "Ga", "La", "La", "La", "La", "La", "La", "P", "P", "P", "In", "In", "P", "P", "P", "P", "P", "Al", "Al", "Al", "Al", "Al", "In", "In", "In", "In", "In", "P", "P", "P", "P", "P", "Al", "P", "Al", "P", "Al", "P", "Al", "P", "Al", "P", "In", "In", "In", "In", "In", "P", "P", "P", "P", "P", "Al", "P", "Al", "P", "Al", "P", "Al", "P", "Al", "P", "In", "In", "In", "In", "In", "P", "P", "P", "P", "P", "Al", "P", "Al", "P", "Al", "P", "Al", "P", "Al", "P", "In", "In", "In", "In", "In", "P", "P", "P", "P", "P", "Al", "P", "Al", "P", "Al", "P", "Al", "P", "Al", "P", "P", "P", "P", "P", "P", "In", "In", "In", "In", "In", "Al", "Al", "P", "Al", "Al", "Al", "P", "P", "P", "P", "P", "In", "In", "P", "P", "P", "La", "La", "La", "La", "La", "La", "Ga", "Ga", "Ga", "Ga", "Ga", "Ga", "Ga", "Ga", "Ga", "Ga", "Ga", "Ga", "La", "La", "La", "La", "La", "La", "Ga", "Ga", "Ga", "Ga", "Ga", "Ga", "Ga", "Ga", "Ga", "Ga", "Ga", "Ga", "La", "La", "La", "La", "La", "La"], "cartesian_positions_angstrom": [[-6.514, -2.592, -15.473], [-4.369, 3.056, -15.488], [-8.611, 1.272, -15.44], [-4.318, -6.356, -15.434], [-10.41, -4.433, -15.438], [-2.526, -0.638, -15.413], [-9.499, -6.458, -14.352], [-7.472, -0.602, -14.37], [-5.753, -4.672, -14.338], [-3.457, -8.307, -14.151], [-1.563, -2.521, -14.097], [-3.524, 1.2, -14.059], [-0.422, 0.292, -13.046], [-4.765, -1.551, -13.015], [-6.491, 2.158, -12.907], [-2.419, -5.336, -12.936], [-8.391, -3.737, -12.865], [-6.434, -7.457, -12.832], [-5.136, -4.294, -12.087], [-7.796, -1.002, -12.09], [-9.146, -6.776, -12.03], [-3.323, -8.088, -11.49], [-1.836, -2.059, -11.355], [-5.93, -9.806, -10.317], [-5.82, 1.247, -10.166], [-10.262, -4.314, -10.098], [-6.154, -4.681, -10.125], [-1.954, -4.378, -10.055], [-3.718, 0.004, -10.062], [-8.356, -5.768, -10.04], [-7.866, 0.08, -9.991], [-3.99, -5.804, -9.994], [-0.206, -0.072, -9.877], [-5.967, 2.749, -8.119], [-6.005, -2.875, -8.115], [-6.002, -8.546, -8.1], [-10.05, -2.834, -8.008], [-2.015, -2.854, -7.976], [-8.015, -1.314, -8.052], [-8.051, -6.984, -8.029], [-3.981, -1.29, -8.033], [-7.99, 4.329, -7.938], [-4.012, -6.978, -7.942], [-8.024, -5.692, -6.018], [-6.018, 1.294, -6.018], [-8.024, 0.0, -6.018], [-10.03, -4.398, -6.018], [-4.012, -5.692, -6.018], [-2.006, 1.294, -6.018], [-4.012, 0.0, -6.018], [-6.018, -4.398, -6.018], [-12.035, -5.692, -6.018], [-2.006, -4.398, -6.018], [-6.018, 2.846, -4.012], [-10.03, -2.846, -4.012], [-6.018, -8.538, -4.012], [-6.018, -2.846, -4.012], [-2.006, -2.846, -4.012], [-8.024, -6.986, -4.012], [-8.024, -1.294, -4.012], [-4.012, -6.986, -4.012], [-4.012, -1.294, -4.012], [-8.024, 4.398, -4.012], [-8.024, -5.692, -2.006], [-6.018, 1.294, -2.006], [-8.024, 0.0, -2.006], [-10.03, -4.398, -2.006], [-4.012, -5.692, -2.006], [-2.006, 1.294, -2.006], [-4.012, 0.0, -2.006], [-6.018, -4.398, -2.006], [-12.035, -5.692, -2.006], [-2.006, -4.398, -2.006], [-6.018, 2.846, 0.0], [-10.03, -2.846, 0.0], [-6.018, -8.538, 0.0], [-6.018, -2.846, 0.0], [-2.006, -2.846, 0.0], [-8.024, -6.986, 0.0], [-8.024, -1.294, 0.0], [-4.012, -6.986, 0.0], [-4.012, -1.294, 0.0], [-8.024, 4.398, 0.0], [-8.024, -5.692, 2.006], [-6.018, 1.294, 2.006], [-8.024, 0.0, 2.006], [-10.03, -4.398, 2.006], [-4.012, -5.692, 2.006], [-2.006, 1.294, 2.006], [-4.012, 0.0, 2.006], [-6.018, -4.398, 2.006], [-12.035, -5.692, 2.006], [-2.006, -4.398, 2.006], [-6.018, 2.846, 4.012], [-10.03, -2.846, 4.012], [-6.018, -8.538, 4.012], [-6.018, -2.846, 4.012], [-2.006, -2.846, 4.012], [-8.024, -6.986, 4.012], [-8.024, -1.294, 4.012], [-4.012, -6.986, 4.012], [-4.012, -1.294, 4.012], [-8.024, 4.398, 4.012], [-8.024, -5.692, 6.018], [-6.018, 1.294, 6.018], [-8.024, 0.0, 6.018], [-10.03, -4.398, 6.018], [-4.012, -5.692, 6.018], [-2.006, 1.294, 6.018], [-4.012, 0.0, 6.018], [-6.018, -4.398, 6.018], [-12.035, -5.692, 6.018], [-2.006, -4.398, 6.018], [-8.09, -1.458, 7.864], [-3.978, -1.37, 7.926], [-8.033, 4.409, 7.998], [-8.023, -6.952, 8.031], [-3.966, -6.939, 8.11], [-6.015, 2.902, 7.996], [-6.022, -2.872, 8.01], [-6.003, -8.477, 8.044], [-1.929, -2.903, 8.085], [-10.098, -3.017, 8.206], [-3.882, 0.063, 9.781], [-7.859, -0.203, 9.794], [-6.003, 1.289, 9.935], [-0.148, 0.048, 9.95], [-3.929, -5.479, 10.051], [-8.102, -5.801, 10.109], [-6.114, -4.372, 10.109], [-2.015, 1.48, 10.114], [-1.729, -4.416, 10.168], [-10.132, -4.458, 10.399], [-4.098, -1.333, 11.586], [-6.48, -2.064, 11.417], [-7.576, 2.298, 11.776], [-0.826, -1.088, 11.935], [-7.676, -7.462, 12.01], [-3.723, -6.172, 12.294], [-4.812, -8.774, 12.656], [-4.644, 1.124, 12.913], [-2.647, -3.191, 12.995], [-10.259, -6.349, 13.045], [-8.936, -1.055, 13.15], [-6.44, -4.98, 13.108], [-1.352, -0.149, 14.199], [-6.026, -2.156, 14.227], [-9.402, -3.784, 14.355], [-7.481, -7.579, 14.429], [-7.653, 1.709, 14.352], [-3.721, -5.912, 14.617], [-2.664, 1.674, 15.418], [-6.509, -0.13, 15.497], [-8.57, 3.665, 15.543], [-4.674, -3.845, 15.558], [-8.635, -5.771, 15.682], [-10.593, -2.08, 15.688], [-11.596, -4.883, 16.78], [-9.601, 0.838, 16.823], [-5.596, 2.715, 16.765], [-5.635, -6.776, 16.906], [-7.632, -2.942, 16.94], [-3.574, -1.086, 16.748], [-2.54, 1.763, 17.976], [-4.591, -3.896, 18.045], [-8.597, 3.668, 18.022], [-8.539, -5.81, 18.121], [-10.588, -1.987, 18.118], [-6.516, -0.1, 18.022], [-1.626, -0.17, 19.274], [-3.643, -5.803, 19.307], [-7.625, 1.743, 19.259], [-7.679, -7.805, 19.301], [-9.698, -3.962, 19.299], [-5.595, -2.024, 19.303], [-6.6, 4.572, 20.477], [-8.588, -1.066, 20.515], [-4.557, 0.78, 20.576], [-4.617, -8.673, 20.499], [-6.634, -4.855, 20.572], [-2.603, -2.981, 20.561]]}}], "notes_on_the_results": {"notes": ["in cells 1 and 2 the two interfaces together are rich in the semiconductor's anions, as the search could choose among a face's endings and add atoms; a real contact with fewer to draw on could have another barrier", "in 2 of its 3 cells the two crystals have mixed, so the interface isn't abrupt: the barrier there is that of the mixed layer found, and not of the contact's own crystal and face, and the interface energy includes the heat of that reaction, as far as this thin cell and short search let it go", "the search could add or remove atoms at the chemical potentials given, as if from a reservoir, and the interface energy includes what that gained; had the two crystals been their only source, with pure elements left over or the alloy's proportions shifted, the same cells would give 0.83 J/m², or less if those elements reacted in turn"]}, "run_times": ["structure search with the learned potential PET-MAD, 3 runs (160 to 185 atoms): 704 to 883 s each on 16 vCPUs (AMD EPYC).", "r²SCAN relaxation of a contact's cell in our DFT code (160 atoms): 437 s on 16 vCPUs (Intel Xeon).", "r²SCAN single point of a contact's cell in our DFT code, 3 runs (160 to 185 atoms): 61 to 123 s each on 32 vCPUs (AMD EPYC).", "r²SCAN single point of the bulk semiconductor in our DFT code (4 atoms): 7 s on 16 vCPUs (Intel Xeon).", "r²SCAN single points of the bulk references in our DFT code, 6 runs (1 to 4 atoms): 4 to 11 s each on 8 vCPUs (AMD EPYC, Intel Xeon).", "r²SCAN single points of the bulk references in our DFT code (1 atoms): 5 s on 16 vCPUs (AMD EPYC).", "r²SCAN relaxation of a contact's cell in our DFT code, 2 runs (181 to 185 atoms): 133 to 195 s each on 32 vCPUs (AMD EPYC)."]}